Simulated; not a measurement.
{"formula": "La5RuSi2", "space_group": "Pbam", "property": "electric field gradients and quadrupole couplings", "method": {"name": "r²SCAN", "program": "dft", "known_error": "In our tests on 74 crystals, 83 quadrupole couplings of various elements lay typically 10% from the measured ones, and within 25% four times in five, though small ones can be far off."}, "notes": ["The gradients are for atoms at rest. Vzz is the tensor's principal value of largest size. A coupling is the size of eQVzz/h, for the isotope's tabulated quadrupole moment Q (Stone, IAEA, INDC(NDS)-0833, 2021). A site's number counts its element's sites in the structure's order."], "caution": "Some of these results are doubtful; see the notes after them.", "structure": {"cell": {"a": 8.073, "b": 12.158, "c": 4.655}, "sites": [["La", "2a", 0, 0, 0], ["La", "4g", 0.1363, 0.2964, 0], ["La", "4h", 0.1968, 0.5708, 0.5], ["Ru", "2c", 0, 0.5, 0], ["Si", "4h", 0.0794, 0.8313, 0.5]], "relaxed_in": "r²SCAN", "starting_structure": "a guess, made by putting other elements into another crystal's structure, and relaxing or resizing it with learned potentials"}, "values": {"sites": {"La1": {"Vzz_1e21_V_per_m2": 24.0, "asymmetry": 0.26, "Vzz_axis": "at 88° to its shortest bond (to Si)", "isotope": "139La", "quadrupole_coupling_size_MHz": 120, "highest_NQR_line_MHz": 25.5}, "La2": {"Vzz_1e21_V_per_m2": 20.9, "asymmetry": 0.21, "Vzz_axis": "towards a neighbouring Ru", "isotope": "139La", "quadrupole_coupling_size_MHz": 104, "highest_NQR_line_MHz": 22.2}, "La3": {"Vzz_1e21_V_per_m2": -8.81, "asymmetry": 0.29, "Vzz_axis": "at 76° to its shortest bond (to Ru)", "isotope": "139La", "quadrupole_coupling_size_MHz": 43.9, "highest_NQR_line_MHz": 9.32}, "Ru": {"Vzz_1e21_V_per_m2": 13.1, "asymmetry": 0.71, "isotope": "101Ru", "quadrupole_coupling_size_MHz": 146, "highest_NQR_line_MHz": 40.5}, "Si": {"Vzz_1e21_V_per_m2": 1.19, "asymmetry": 0.04}}}, "ground_state": {"method": "r²SCAN", "program": "dft", "energy_above_hull_meV_per_atom": 0, "magnetic_order": "none"}, "notes_on_the_results": {"notes": ["At Ru and Si, a coarser mesh of k-points may change the gradient by up to a quarter, or by 0.04 × 10²¹ V/m² where it is small."]}, "run_times": {"this_property": ["r²SCAN single point with electric field gradients, 2 runs (16 atoms): 14 s (192 k-points) and 37 s (432 k-points) on 16 vCPUs (AMD EPYC)."]}}